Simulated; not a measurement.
{"formula": "Hf2Pt9Ge", "space_group": "P4/mmm", "property": "relaxed structure and formation energy", "method": {"name": "r²SCAN", "program": "our DFT code", "known_error": "On alloys and other crystals with few anions or none in our tests, it missed measured formation enthalpies by 0.05 eV per atom and volumes by 1.5% on average. Its competing phases and elements may have used any of our builds. Put on one zero, their energies agreed within 0.13 meV per atom in nine of ten, but about one magnetic run in fifty ended in another state."}, "notes": ["A learned potential took the relaxation's first steps, and DFT finished it. No distortion of lower symmetry was looked for, except any that an order of spins or orbitals brings, so the crystal may be unstable against one.", "The values with spin–orbit coupling rest on a further run, with no atom moved. All the others leave it out. In our tests on six compounds, our DFT code and VASP differed by 0.01 eV per atom on average in the coupling's effect on the formation energy.", "The hull is built from a list of measured and predicted phases of these elements, in the same method. Most of those were relaxed by a learned potential and then loosely by DFT, which in a few left the potential's cell as it was.", "In our tests the cohesive energies of 22 transition metals missed by 0.4 eV per atom on average, and a compound carries its elements' errors in proportion.", "The states at the Fermi level are averaged over about 0.1 eV.", "A label such as Pt1 counts that element's sites, in the structure's order.", "The formation energy is relative to hcp Hf, fcc Pt and diamond Ge.", "Our list of phases has no other structure of this formula, so none was compared."], "values": {"formation_energy_eV_per_atom": -0.841, "energy_above_hull_meV_per_atom": 74, "cohesive_energy_eV_per_atom": 6.49, "band_gap_eV": 0.0, "states_at_fermi_level_per_eV_per_atom": 0.23, "unenhanced_sommerfeld_coefficient_mJ_per_K2_per_mol_of_atoms": 0.54, "density_g_per_cm3": 19.12, "volume_Å3_per_atom": 15.81, "magnetic_order": "none", "formation_energy_with_spin_orbit_eV_per_atom": -0.811, "band_gap_with_spin_orbit_eV": 0.0, "states_at_fermi_level_with_spin_orbit_per_eV_per_atom": 0.23, "dimensions_of_bonding": 3, "is_polar": false, "nearest_neighbours_Å": {"Hf–Pt": 2.81, "Pt–Ge": 2.81, "Pt–Pt": 2.81}, "neighbours": {"Hf": "12 Pt (4 at 2.81, 4 at 2.82 and 4 at 2.83 Å) [cuboctahedron]", "Pt1": "8 Pt at 2.81 Å and 4 Ge at 2.82 Å [cuboctahedron]", "Pt2": "8 Pt (4 at 2.82 and 4 at 2.83 Å) and 4 Hf at 2.83 Å [cuboctahedron]", "Pt3": "8 Pt (4 at 2.81 and 4 at 2.83 Å) and 4 Hf at 2.82 Å [cuboctahedron]", "Pt4": "2 Hf at 2.81 Å, 8 Pt (4 at 2.81 and 4 at 2.82 Å) and 2 Ge at 2.81 Å [cuboctahedron]", "Ge": "12 Pt (8 at 2.81 and 4 at 2.82 Å) [cuboctahedron]"}, "shortest_distances_of_other_pairs_Å": {"Hf–Ge": 3.96, "Hf–Hf": 3.98, "Ge–Ge": 3.98}, "lowest_mixture_of_other_formulas": [{"formula": "HfPt5Ge", "space_group": "P4/mmm", "share_of_atoms": 0.583, "formation_energy_eV_per_atom": -0.898, "structure_is_by_analogy": true}, {"formula": "HfPt3", "space_group": "P6_3/mmc", "share_of_atoms": 0.267, "formation_energy_eV_per_atom": -1.15, "structure_is_from": "the Materials Project"}, {"formula": "HfPt8", "space_group": "I4/mmm", "share_of_atoms": 0.15, "formation_energy_eV_per_atom": -0.561, "structure_is_by_analogy": true}], "energy_above_that_mixture_meV_per_atom": 74}, "structure": {"cell": {"a": 3.985, "c": 11.952}, "sites": [["Hf", "2g", 0, 0, 0.3315], ["Pt", "1c", 0.5, 0.5, 0], ["Pt", "2e", 0, 0.5, 0.5], ["Pt", "2h", 0.5, 0.5, 0.3321], ["Pt", "4i", 0, 0.5, 0.1658], ["Ge", "1a", 0, 0, 0]], "relaxed_in": "r²SCAN", "before_relaxation": {"source": "a calculated one from the Alexandria database", "space_group": "P4/mmm", "cell": {"a": 4.015, "c": 12.037}, "sites": [["Hf", "2g", 0, 0, 0.3318], ["Pt", "1c", 0.5, 0.5, 0], ["Pt", "2e", 0, 0.5, 0.5], ["Pt", "2h", 0.5, 0.5, 0.3324], ["Pt", "4i", 0, 0.5, 0.1666], ["Ge", "1a", 0, 0, 0]]}}, "notes_on_the_results": {"notes": ["The relaxed crystal is itself among the listed phases, one from Alexandria.", "No lower state came from starting with parallel spins."]}, "run_times": {"relaxation_and_ground_state": ["The learned potential PET-MAD, first guess at the structure, which DFT may not use (12 atoms): 19 s on 4 vCPUs (AMD EPYC).", "Our DFT code, r²SCAN single point, 5 runs (12 atoms): from 19 s (243 k-points, light settings) to 33 s (486 k-points) on 4 vCPUs (Intel Xeon), summing to 2.3 min.", "Our DFT code, r²SCAN relaxation (12 atoms, 196 k-points, 5 steps): 7 s on 16 vCPUs (AMD EPYC).", "Our DFT code, r²SCAN single point with band energies (12 atoms, 256 k-points, bands at 126 k-points): 20 s on 16 vCPUs (Intel Xeon).", "Our DFT code, r²SCAN single point with density of states (12 atoms, 150 k-points, 1,200-point k-mesh for the density of states): 9 s on 16 vCPUs (AMD EPYC).", "Our DFT code, r²SCAN+SOC single point with density of states (12 atoms, 150 k-points, 1,200-point k-mesh for the density of states): 31 s on 16 vCPUs (AMD EPYC).", "Together these used 28 vCPU-minutes."]}}